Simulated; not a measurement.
{"formula": "Rb2TeS4", "space_group": "C2/m", "property": "band gap", "method": {"name": "HSE06, without phonons or spin–orbit coupling, but for the values that name the coupling", "program": "dft", "known_error": "In our tests on 150 semiconductors to which it gave 1 to 4 eV, HSE06 missed the measured gap by 0.3 eV on average, and was up to about 1 eV too narrow in ionic ones."}, "notes": ["HSE06's band edges were sought on its k-mesh, at points where the ground state's bands lie at or near their edges, and where its own levels pointed to a narrower gap. So a place that symmetry doesn't fix is usually taken from those bands, and is only rough.", "The change that spin–orbit coupling makes to the gap is from HSE06 made self-consistent with it.", "Coordinates of k are in the reciprocal axes of the conventional cell."], "structure": {"cell": {"a": 10.8, "b": 8.146, "c": 4.997, "beta": 113.5}, "sites": [["Rb", "4i", 0.3228, 0, 0.6883], ["Te", "2a", 0, 0, 0], ["S", "8j", 0.0732, 0.2376, 0.7118]], "relaxed_in": "r²SCAN+rVV10", "starting_structure": "a calculated one, made by putting other elements into a structure from the Materials Project or the Crystallography Open Database and relaxing it with the learned potential PET-OMat"}, "values": {"band_gap_eV": 2.36, "gap_type": "indirect", "valence_top_at": "near k = (0.58, 0.46, −0.31)", "conduction_bottom_at": "zone-boundary point k = (1, 0, −0.5)", "least_direct_gap_eV": 2.47, "least_direct_gap_at": "near k = (0.68, 0.4, −0.33)", "band_gap_with_spin_orbit_eV": 2.31, "least_direct_gap_with_spin_orbit_eV": 2.44}, "ground_state": {"method": "r²SCAN+rVV10", "program": "dft", "energy_above_hull_meV_per_atom": 0, "band_gap_eV": 1.78, "band_gap_with_spin_orbit_eV": 1.75, "magnetic_order": "none"}, "run_times": {"this_property": ["HSE06 single point with band energies, 2 runs (7 atoms): 12 s (45 k-points, bands at 8 k-points) and 16 s (24 k-points, bands at 3 k-points) on 16 vCPUs.", "HSE06+SOC single point with band energies (7 atoms, 24 k-points, bands at 3 k-points): 34 s on 16 vCPUs (AMD EPYC 9R45).", "Together these used 17 vCPU-minutes."]}}